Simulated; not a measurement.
{"formula": "Tl3Au2Br7", "space_group": "I4/mmm", "property": "Bader charges", "method": {"name": "r²SCAN+rVV10, with Bader's analysis of the density", "program": "our DFT code", "known_error": "In our tests on over 100 crystals, our DFT code's and VASP's mean charges of an element differed by 0.01 e in the median, and by about 0.3 e at most, in perchlorates, where our DFT code's match a calculation with all the electrons."}, "notes": ["Sites are numbered by element in the order of the structure's list, and are given only where an element's atoms differ by 0.05 e or more.", "A Bader charge is not an oxidation state: in a salt it's usually smaller, and in an alloy it also counts how the atoms share the space.", "Our own script averages the atoms' charges, and gives any maximum of the density on a bond between two like atoms of a non-metal or metalloid to those atoms.", "Electrons between the atoms, as in an electride, count as an atom's unless the density has a maximum there.", "The values leave out spin–orbit coupling."], "caution": "The crystal's structure or ground state is in some doubt; see the notes after the results.", "values": {"mean_charges_e": {"Tl": 0.75, "Au": 0.42, "Br": -0.44}, "charges_of_unlike_sites_e": {"Br1": -0.35, "Br2": -0.54, "Br3": -0.41}, "mean_basin_volumes_Å3": {"Tl": 33.0, "Au": 19.0, "Br": 32.8}}, "structure": {"cell": {"a": 5.308, "c": 26.249}, "sites": [["Tl", "2a", 0, 0, 0], ["Tl", "4e", 0, 0, 0.1783], ["Au", "4e", 0, 0, 0.3998], ["Br", "2b", 0, 0, 0.5], ["Br", "4e", 0, 0, 0.299], ["Br", "8g", 0, 0.5, 0.0949]], "relaxed_in": "r²SCAN+rVV10", "starting_structure": "a calculated one from the Alexandria database"}, "ground_state": {"method": "r²SCAN+rVV10", "program": "our DFT code", "energy_above_hull_meV_per_atom": 44, "magnetic_order": "none"}, "notes_on_the_results": {"notes": ["The remaining notes are on the crystal's structure and ground state.", "In our runs, under 1% of the halogen-rich crystals that began from a measured structure were metals without moments. So the real crystal may distort, split its valences or take moments, and have a gap, though HSE06 seldom opened one in such a metal's own structure."]}, "run_times": {"this_property": ["Our DFT code, r²SCAN+rVV10 single point with Bader charges (12 atoms, 256 k-points): 15 s on 16 vCPUs (Intel Xeon)."]}}